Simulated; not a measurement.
{"formula": "KMnF3", "space_group": "Pm-3m", "property": "the elastic constants, and the bulk, shear and Young's moduli", "method": {"name": "small strains, starting from the crystal as relaxed in r²SCAN", "program": "VASP 6.6.1", "run_in": "r²SCAN", "as_run": ["VASP strained the relaxed crystal, in r²SCAN."], "in_general": "The cell is strained slightly along each independent direction, its atoms are relaxed, and the elastic constants are read from the stresses, in the ground state's own method and magnetic order. The moduli are Hill's means for a dense polycrystal at 0 K. They say how a perfect crystal gives at first, and nothing of when it yields or breaks. Our DFT code, VASP or ABINIT gives the forces and stresses, and our own scripts fit the constants to them. Outside our DFT code they also relax the atoms, and they correct VASP's stress for its cutoff."}, "notes": ["VASP strained the relaxed crystal, in r²SCAN."], "values": {"bulk_modulus_in_GPa": 70, "shear_modulus_in_GPa": 32, "Young's_modulus_in_GPa": 83}, "structure": {"cell": {"a": 4.184}, "sites": [["K", "1a", 0, 0, 0], ["Mn", "1b", 0.5, 0.5, 0.5], ["F", "3c", 0, 0.5, 0.5]], "relaxed_in": "r²SCAN", "starting_structure": "a measured one from the Crystallography Open Database"}, "notes_on_the_results": {"notes": ["Elastic constants in GPa (atoms relaxed under strains of about 1%): C₁₁ = 127, C₁₂ = 41.3, C₄₄ = 26.0.", "A polycrystal, by Hill's mean: bulk modulus 69.9 GPa, shear modulus 31.8 GPa, Young's modulus 82.8 GPa, Poisson's ratio 0.30."]}, "run_times": {"this_calculation": ["The learned potential PET-OMat, finite-difference Hessian to precondition DFT's relaxation, 3 runs (10 atoms): 1 s each on 4 vCPUs (AMD EPYC), summing to 3 s.", "VASP, r²SCAN relaxation in a fixed cell for the elastic constants, 3 runs (10 atoms, 5×5×5 k-mesh, spin-polarised, 1 step): 3.4 to 4.1 min each on 16 vCPUs, summing to 11 min.", "Together these used 2.9 vCPU-hours."]}}